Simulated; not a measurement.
{"formula": "SrBi2Ta2O9", "space_group": "Cmc2_1", "property": "point defect", "of": {"defect": "interstitial H"}, "method": {"name": "r²SCAN supercell at one k-point, searched from several starting structures in PBEsol, corrected for its size, and set against HSE06's band edges, with the energies of the states that are stable or nearly so from a larger supercell of 252 atoms", "program": "VASP 6.6.1, with our DFT code for the band edges and the permittivity, and pydefect 0.10.1 for the correction", "known_error": "Hydrogen's levels were 0.07 eV from measured ones on average in eight semiconductors, though in wide gaps it came out deep where a shallow state is also seen; formation energies were 0.5 eV off for Schottky and Frenkel pairs, nearly all in halides, and a like calculation of neutral oxygen vacancies was 0.8 eV off; those tests had no larger supercell."}, "notes": ["Charges from +1 to −1 were calculated, in a supercell of 112 atoms whose images lie 11.1 Å apart. There, at one mean-value k-point, away from Γ, VASP relaxed 35 defect structures with PBEsol, and then, with r²SCAN, the best at each charge that the defect held. A relaxation stops, often at its first step in the second functional, once it is predicted to gain under 4 meV more in the first or 8 meV in the second, and that gain is counted. One that runs out of steps may have up to 50 meV left. The size correction (after Kumagai and Oba) uses a static permittivity of 66 to 86 by axis."], "caution": "Some of these results are doubtful; see the notes after them.", "values": {"host_band_gap_eV": 3.75, "stable_charges": [1, -1], "further_charges_may_be_stable": true, "transition_levels": [{"charges": "+1/-1", "above_valence_band_eV": 3.74, "below_conduction_band_eV": 0.01}], "formation_energy_with_fermi_level_at_valence_band_top_eV": {"+1": -2.08, "-1": 5.39}, "formation_energy_with_fermi_level_in_mid_gap_eV": -0.21, "growth_for_these_energies": {"favours_the_defect": "most", "chemical_potentials_from_elements_at_0_K_eV": {"H": -0.71}, "in_equilibrium_with": ["H₂ gas at 1000 K and 1 bar"]}}, "structure": {"cell": {"a": 25.136, "b": 5.553, "c": 5.558}, "sites": [["Sr", "4a", 0, 0.2479, 0], ["Bi", "8b", 0.1999, 0.2819, 0.0865], ["Ta", "8b", 0.0833, 0.2521, 0.4971], ["O", "4a", 0, 0.2068, 0.4828], ["O", "8b", 0.0675, 0.491, 0.7453], ["O", "8b", 0.0836, 0.0132, 0.2252], ["O", "8b", 0.1567, 0.317, 0.4772], ["O", "8b", 0.2502, 0.0203, 0.2954]], "relaxed_in": "r²SCAN", "starting_structure": "a measured one from the Crystallography Open Database"}, "ground_state": {"method": "r²SCAN", "program": "our DFT code", "energy_above_hull_meV_per_atom": 0, "magnetic_order": "none"}, "notes_on_the_results": {"notes": ["Aligned by the mean electrostatic potential, HSE06's valence-band top lies 0.57 eV below r²SCAN's, and its conduction-band bottom 0.24 eV above r²SCAN's, whose gap is 2.93 eV with the supercell's settings. These values leave out spin–orbit coupling, which narrows the ground state's gap by 0.02 eV. Unless it is said below, a deep level stays put while those edges move, so its depth changes by that edge's shift.", "With r²SCAN, VASP also relaxed the states that are stable or nearly so in a larger supercell, of 252 atoms whose images lie 15.1 Å apart, and corrected them likewise. That changed their energies by −0.01 eV at +1, −0.01 eV at 0 and −0.01 eV at −1. The results include those changes, while the structures and any other state's energy are the first cell's. Counting from the valence-band top, the first cell alone gave (+1/−1) at 3.74 eV.", "The level (+1/−1) takes more than one electron at once, but there the charge 0 lies 0.01 eV higher by a hydrogen-like estimate, so near that a negative U isn't shown.", "At a charge of +1, it has 1 O at 0.97 Å. At a charge of −1, it has 1 Ta at 1.86 Å, 2 O at 2.20 Å and 1 Bi at 2.24 Å.", "H₂ is taken as no richer than at 1000 K and 1 bar, and all else is at 0 K. Steam and hydrogen's other gaseous compounds are counted only as solids at 0 K, so in a crystal that hydrogen reduces easily the true formation energy is higher. With the Fermi level less than 2.08 eV above the valence-band top its energy is below zero, so it would form until it had pushed the Fermi level back.", "The level (+1/−1) lies inside r²SCAN's own conduction band, and would leave the gap if it moved with that edge to HSE06's. The level (+1/−1) lies so near the conduction-band bottom that the charge −1 may not be stable. Only its likeliest places were calculated, so a lower one may have been missed. Only the nearest neighbours are listed, so longer bonds may be left out. In such a compound of Bi and Ta, HSE06's gap may be too wide as well as too narrow, and the levels' depths err with it. The edges' error also passes into the formation energies of charged states, and of those with a shallow or localised carrier.", "The remaining notes are on the crystal's structure and ground state.", "Without spin–orbit coupling, a wide gap in r²SCAN of an oxide of Bi is typically within about 10% of the measured edge of absorption."]}, "run_times": {"this_property": ["Our DFT code, r²SCAN single point (28 atoms, 36 k-points): 13 s on 4 vCPUs (AMD EPYC).", "Our DFT code, HSE06 single point with band energies (28 atoms, 36 k-points, bands at 3 k-points): 3.7 min on 16 vCPUs (AMD EPYC).", "Our DFT code, r²SCAN single point with band energies (28 atoms, 72 k-points, bands at 4 k-points): 10 s on 16 vCPUs (AMD EPYC).", "Our DFT code, r²SCAN DFPT Γ-point phonons, permittivity and Born charges with their ground state (28 atoms, 48 k-points, further k-points of its own for the field's response): 2.9 min on 16 vCPUs (AMD EPYC).", "pydefect, finite-size charge corrections, 38 runs: 2 to 4 s each on 4 vCPUs, summing to 85 s.", "Its runs, timed or not, include those on the perfect crystal, and any on an element, but not those behind its hull of competing phases."]}}